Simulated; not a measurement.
{"formula": "Sc4S", "space_group": "R-3m", "property": "electric field gradients and quadrupole couplings", "method": {"name": "r²SCAN", "program": "dft", "known_error": "In our tests on 74 crystals, none a known magnet or with a U, 83 quadrupole couplings lay typically 10% from the measured ones, but small ones can be far off, and in four salts with nearly degenerate d orbitals Fe's Mössbauer splittings were mostly 1.6 to 3 times too large."}, "notes": ["The gradients are for atoms at rest. Vzz is the tensor's principal value of largest size. A coupling is the size of eQVzz/h, for the isotope's tabulated quadrupole moment Q (Stone, IAEA, INDC(NDS)-0833, 2021). A site's number counts its element's sites in the structure's order.", "The gradients are those of the magnetic state, whose order, uneven filling of the orbitals or slight distortion can give a site a gradient or an asymmetry that the structure's symmetry forbids. Where it makes a site's atoms differ, the largest is given. An NQR line leaves out the hyperfine field of that order, which would split it.", "The remaining notes are on the crystal's structure and ground state.", "r²SCAN can give a metal moments that are too large, or that the real one lacks, and can choose the wrong order."], "caution": "Some of these results are doubtful; see the notes after them.", "values": {"sites": {"Sc1": {"Vzz_1e21_V_per_m2": 0.39, "asymmetry": 0.0, "Vzz_axis": "along c", "isotope": "45Sc", "quadrupole_coupling_size_MHz": 2.08, "highest_NQR_line_MHz": 0.447}, "Sc2": {"Vzz_1e21_V_per_m2": -0.72, "asymmetry": 0.0, "Vzz_axis": "along c", "isotope": "45Sc", "quadrupole_coupling_size_MHz": 3.82, "highest_NQR_line_MHz": 0.82}, "S": {"Vzz_1e21_V_per_m2": 1.36, "asymmetry": 0.0, "isotope": "33S", "quadrupole_coupling_size_MHz": 2.29, "highest_NQR_line_MHz": 1.14}}}, "structure": {"cell": {"a": 3.438, "c": 33.465}, "sites": [["Sc", "6c", 0, 0, 0.2056], ["Sc", "6c", 0, 0, 0.381], ["S", "3a", 0, 0, 0]], "relaxed_in": "r²SCAN", "starting_structure": "a calculated one from the Alexandria database"}, "ground_state": {"method": "r²SCAN", "program": "dft", "energy_above_hull_meV_per_atom": 63, "magnetic_order": "antiferromagnetic"}, "notes_on_the_results": {"notes": ["At S, a coarser mesh of k-points may change the gradient by up to a quarter, or by 0.04 × 10²¹ V/m² where it is small."]}, "run_times": {"this_property": ["r²SCAN single point with electric field gradients, 2 runs (10 atoms, spin-polarised): 63 s (961 k-points) and 98 s (1,728 k-points) on 16 vCPUs (AMD EPYC)."]}}